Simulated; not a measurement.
{"formula": "BaSb2F12", "space_group": "P-1", "property": "point defect", "of": {"defect": "Mo on Sb's site"}, "method": {"name": "r²SCAN+rVV10 supercell at one k-point, searched from several starting structures in PBEsol, corrected for its size, and set against HSE06's band edges", "program": "VASP 6.6.1, with our DFT code for the band edges and the permittivity, and pydefect 0.10.1 for the correction", "known_error": "Twenty donors' levels were 0.15 eV from measured ones on average, but the seven deeper than 0.1 eV were 0.4 off and the worst 1.4; formation energies were 0.5 eV off for Schottky and Frenkel pairs, nearly all in halides, and a like calculation of neutral oxygen vacancies was 0.8 eV off."}, "notes": ["Charges from +1 to −3 were calculated, in a supercell of 60 atoms whose images lie 9.8 Å apart. There, at one mean-value k-point, away from Γ, VASP relaxed 24 defect structures with PBEsol, and then, with r²SCAN+rVV10, the best at each charge that the defect held. A relaxation stops, often at its first step in the second functional, once it is predicted to gain under 4 meV more in the first or 8 meV in the second, and that gain is counted. One that runs out of steps may have up to 50 meV left. The size correction (after Kumagai and Oba) uses a static permittivity of 5.1 to 6.2 by axis.", "Each charge's spin was chosen at a k-point that splits degenerate levels, and in PBEsol unless another came close there, so a higher one may be the true one. Only the nearest neighbours are listed, so longer bonds may be left out.", "The remaining notes are on the crystal's structure and ground state.", "The gap of a halide in r²SCAN+rVV10 is typically 25 to 35% too narrow, by our tests."], "caution": "Some of these results are doubtful; see the notes after them.", "structure": {"cell": {"a": 4.916, "b": 4.924, "c": 8.864, "alpha": 101.96, "beta": 91.98, "gamma": 96.94}, "sites": [["Ba", "1a", 0, 0, 0], ["Sb", "2i", 0.4023, 0.3105, 0.7181], ["F", "2i", 0.1253, 0.4637, 0.8501], ["F", "2i", 0.1724, 0.9657, 0.7027], ["F", "2i", 0.2405, 0.4017, 0.547], ["F", "2i", 0.3116, 0.8524, 0.3812], ["F", "2i", 0.3781, 0.336, 0.2176], ["F", "2i", 0.4593, 0.7797, 0.092]], "relaxed_in": "r²SCAN+rVV10", "starting_structure": "a calculated one from the Materials Project"}, "values": {"stable_charges": null, "transition_levels": null, "formation_energy_with_fermi_level_at_valence_band_top_eV": null, "formation_energy_with_fermi_level_in_mid_gap_eV": null}, "ground_state": {"method": "r²SCAN+rVV10", "program": "our DFT code", "energy_above_hull_meV_per_atom": 0, "magnetic_order": "none"}, "notes_on_the_results": {"notes": ["The band edges are HSE06's, by our DFT code, 7.4 eV apart. Aligned by the mean electrostatic potential, HSE06's valence-band top lies 1.13 eV below r²SCAN+rVV10's, and its conduction-band bottom 0.51 eV above r²SCAN+rVV10's, whose gap is 5.75 eV with the supercell's settings. These values leave out spin–orbit coupling, which hardly changes the ground state's gap. Unless it is said below, a deep level stays put while those edges move, so its depth changes by that edge's shift.", "The defect's levels aren't settled, since at a charge of −1 a run didn't finish or didn't settle, and at a charge of −3 the whole cell rearranged. Started from the same rearrangement, the perfect supercell gains nothing that matters in PBEsol, so the rearrangement is the defect's own, and reaches too far for this cell.", "The study goes on without counting those runs of the defect, so none of the numbers below is settled. As the Fermi level rises through the gap, the defect's charge goes from +1 to 0, then −2. (+1/0) lies 4.13 eV above the valence-band top and 3.25 eV below the conduction-band bottom. (0/−2) lies 6.36 eV above the valence-band top and 1.03 eV below the conduction-band bottom. It takes more than one electron at once (negative U), and there the charge −1 lies 0.20 eV higher. A missing state could only deepen the donor level.", "At a charge of +1, it has 6 F at 1.79 to 1.91 Å, where Sb had 6 F at 1.85 to 1.95 Å. At a charge of 0, with one unpaired electron and 86% of the atoms' spin on one Mo, it has 6 F at 1.80 to 1.98 Å, where Sb had 6 F at 1.85 to 1.95 Å. At a charge of −2, with one unpaired electron and 90% of the atoms' spin on one Mo, it has 7 F at 1.85 to 2.04 Å, where Sb had 6 F at 1.85 to 1.95 Å, and one F atom has moved 1.4 Å towards the defect's site.", "Formation energy, not settled: −0.28 eV with the Fermi level in mid-gap (−3.97 eV at the valence-band top and −1.89 eV at the conduction-band bottom), under the conditions of growth that favour the defect most, with chemical potentials, counted from the elements at 0 K, of −3.10 eV for Mo and −2.12 eV for Sb, in equilibrium with solid MoF₆ from the Materials Project, solid SbF₃ from the Materials Project and solid BaMoF₇ (structure by analogy). Where the energy is below zero, the defect would form until it had moved the Fermi level.", "At a charge of 0 the defect can capture a hole from the valence-band top, which frees 4.13 eV. Its luminescence isn't settled, since its levels aren't, so these numbers are only for information. The atoms then move, by 3.4 amu^½ Å in mass-weighted distance, and give 1.28 eV to phonons, so the emission peaks at 2.86 eV. Of that relaxation, 0.58 eV is the correction for the cell's size, mostly for the ions' polarisation beyond it. The motion and its forces are only those within the cell. By the forces that set off that motion, the phonons' mean energy is 63 meV, and so the Huang–Rhys factor is 20. That makes the band 0.67 eV wide at half its height in the cold, and 0.73 eV at 300 K. The two states' parabolas cross 1.6 eV up, which is the classical barrier to capture without light. Any error in HSE06's gap passes into these energies.", "At a charge of −1 and −3 at least one starting structure didn't settle, or rearranged the whole cell, and is left out. Where Mo has a partly filled d or f shell, its levels are less sure, since r²SCAN misplaces such a shell.", "These further numbers aren't settled. Another state at a charge of −3 isn't counted, since the whole cell rearranged. If it is counted, then by r²SCAN+rVV10's own states, at +1, 0, −1, −2 and −3, (0/−3) lies 1.11 eV below the conduction-band bottom.", "The remaining notes are on the crystal's structure and ground state.", "The crystal's relaxation began in space group P1 with 15 atoms in the primitive cell, and ended within 0.03 Å of the higher symmetry of space group P-1."]}, "run_times": {"this_property": ["Our DFT code, r²SCAN single point (15 atoms, 48 k-points): 14 s on 4 vCPUs (AMD EPYC).", "Our DFT code, r²SCAN single point (15 atoms, 192 k-points): 14 s on 16 vCPUs (AMD EPYC).", "Our DFT code, r²SCAN single point with band energies, 2 runs (15 atoms): 9 s (96 k-points, bands at 4 k-points) and 17 s (48 k-points, bands at 184 k-points) on 16 vCPUs (AMD EPYC).", "Our DFT code, r²SCAN single point with band energies (15 atoms, 48 k-points, bands at 37 k-points): 22 s on 4 vCPUs (AMD EPYC).", "Our DFT code, HSE06 single point with band energies (15 atoms, 24 k-points, bands at 3 k-points): 69 s on 16 vCPUs (AMD EPYC).", "Our DFT code, r²SCAN DFPT Γ-point phonons, permittivity and Born charges with their ground state (15 atoms, 48 k-points, further k-points of its own for the field's response): 32 s on 16 vCPUs (AMD EPYC).", "pydefect, finite-size charge corrections, 28 runs: 2 to 4 s each on 4 vCPUs, summing to 80 s.", "Its runs, timed or not, include those on the perfect crystal, and any on an element, but not those behind its hull of competing phases."]}}